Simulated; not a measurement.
{"step": "Ru(tmm)(CO)2* → Ru(CO)2* + tmm*", "abbreviations": {"tmm": "trimethylenemethane, C4H6"}, "face": "Ru(10-11)", "about": "Part of a network of reactions for the thermal atomic layer deposition of Ru on itself. The slab was cut from the crystal at rev-vdW-DF2's lattice (a = 2.711, c = 4.276 Å), and is 6.5 Å thick, with its lowest 50% of atoms held. In rev-vdW-DF2 its surface energy is 10% above that of the lowest face that was tried, (0001). In rev-vdW-DF2's tests of this slab with Cl, CO and an adatom, a finer k-mesh than the energies' moved an energy of adsorption by up to 0.02 eV (1.0%), a wider cell (where the site was the same) by 0.008 eV (0.4%), and more held layers by 0.09 eV (4.8%), where the percentages are of those energies' mean size.", "method": "Plane-wave PAW DFT in our DFT code. rev-vdW-DF2 made the structures and vibrations, from starts that learned potentials proposed, and r²SCAN+rVV10, optB88-vdW and RPBE are single points on those structures. optB88-vdW is close kin to rev-vdW-DF2, so their agreement shows little, and RPBE has no dispersion, so it binds large fragments too weakly. A star marks what is adsorbed. Each fragment is alone in its cell on a clean face, where a film that grows is crowded and rough. Energies are electronic, with no zero-point energy unless they say so. The slab is Ru56, with its lowest 28 atoms held, in a cell of 0.93 nm² by 22.5 Å, with a dipole correction. Its k-mesh is 2×2 shifted for structures and 3×3 for energies, which are extrapolated from a Gaussian smearing of 0.2 eV. Each energy had a search for lower electronic states. rev-vdW-DF2's also tested for a magnet, and the other methods have spin only where it found one. Wavenumbers are with the slab held still, so by the reduced mass the stretch of a bond to one of its atoms is too low, by up to about half where that atom is much the lighter. Reactants and products are each at their lowest found, and apart, from runs that aren't among those timed here. Atoms count as bonded within 1.22 times the sum of their covalent radii plus 0.1 Å, and hollows of different stacking aren't told apart.", "search": "The learned potential PET-MAD began 32 scans, and refined the lowest, which it also tried at 24 other places. Another learned potential climbed from 32 copies of the lowest tops. DFT tried 3 of the lowest paths, and a lower one may exist. Moves between sites and conformers are taken to be faster than the step. One calculator jumped between all these structures, which is the likely cause of any warning on its trajectory's energy.", "known_errors": ["Against 15 barriers of small molecules on Ru, Rh, Ir and NiAl, derived from measurements (three are those of functionals that match molecular beams, one of them RPBE), the mean absolute error was 0.41 eV (46% of the mean size) in rev-vdW-DF2, 0.50 (55%) in r²SCAN+rVV10, 0.35 (39%) in optB88-vdW and 0.16 (18%) in RPBE. On average rev-vdW-DF2 put the 7 from the gas 0.56 eV (77%) too low, the 5 splittings on the surface 0.29 eV (31%) too low and the 3 recombinations 0.28 eV (22%) too high. In rev-vdW-DF2, 29 differences between them of over 0.2 eV (0.87 on average) were 58% off, and 86% had the right sign. So rev-vdW-DF2 missed our pass mark (0.2 eV and 25%, with differences under 50% off and 85% right in sign). RPBE met it. Trends between faces are barely tested. No measured case had a halogen, a precursor or a large ligand, or was on Mo or a silicide.", "In all 26 whole reactions that were checked against tabulated enthalpies (of metal halides, carbonyls and RuO₄), all four methods put the way from the gaseous precursor to the film too far uphill, by a mean 1.6 to 1.9 eV a molecule (47% to 57% of the mean size). Their spread doesn't show this error, and how it's shared among the steps is unknown.", "A random 162 steps were searched again on PET-MAD alone, about three times as hard and from another seed. In rev-vdW-DF2 its top was over 0.1 eV lower (about 14% of a typical barrier) in 24, and that much higher in 11. Only 10 of the lower ones were converged saddles that lead to the products, and those were at most 0.5 eV lower.", "As a test of the program alone, VASP made r²SCAN+rVV10 single points on the same structures for 1099 steps of smaller fragments without spin. Its barriers differed from our DFT code's by a mean 0.004 eV (0.6% of their mean size), and by at most 0.03."], "outcome": "The top is a saddle that was converged on DFT's forces, with a negative curvature along its mode. DFT relaxations from its two sides gave the structures before and after it. Those could stop at 0.05 eV/Å, so either may be a shelf and no true minimum.", "top_above_the_reactants_eV": {"r²SCAN+rVV10": 0.83, "optB88-vdW": 0.68, "RPBE": 0.41}, "reaction_energy_eV": {"rev-vdW-DF2": -0.46, "r²SCAN+rVV10": -0.57, "optB88-vdW": -0.34, "RPBE": -0.35, "range": "0.23 eV, 53% of their mean size (0.23 eV without RPBE)", "signs": "agree"}, "rates": {"about": "By transition-state theory, at kT/h over the highest in free energy of the top and the two sides, with no tunnelling, diffusion or count of equivalent paths. Where two fragments meet, a constant is per site, and is to be multiplied by both coverages. The adsorbate's atoms vibrate harmonically on a rigid slab, with imaginary modes and those under 50 cm⁻¹ raised to that, which understates the entropy of what is loosely bound.", "°C": [200, 300, 400], "forward": {"rev-vdW-DF2_zero_point_change_to_the_top_eV": -0.03, "rev-vdW-DF2_prefactor_over_the_top_at_300_°C_per_s": "1.3e+14", "log10_rate_constant_per_s": {"rev-vdW-DF2": [6.2, 7.6, 8.7], "r²SCAN+rVV10": [5.5, 7.1, 8.2], "optB88-vdW": [7.1, 8.4, 9.3], "RPBE": [10.0, 10.8, 11.4], "range": [4.5, 3.7, 3.2], "range_without_RPBE": [1.6, 1.3, 1.1]}}, "backward": {"rev-vdW-DF2_zero_point_change_to_the_top_eV": 0.01, "rev-vdW-DF2_prefactor_over_the_top_at_300_°C_per_s": "3.2e+14", "log10_rate_constant_per_s": {"rev-vdW-DF2": [1.3, 3.6, 5.3], "r²SCAN+rVV10": [-0.6, 2.1, 4.0], "optB88-vdW": [3.5, 5.5, 6.9], "RPBE": [6.3, 7.8, 8.8], "range": [6.9, 5.7, 4.8], "range_without_RPBE": [4.1, 3.4, 2.9]}}}, "in_rev-vdW-DF2": {"apart": {"Ru(tmm)(CO)2*": "Ru to 4 Ru; C to 1 Ru (×3); C to 2 Ru; O to 2 Ru", "Ru(CO)2*": "Ru to 4 Ru; C to 3 Ru (×2); O to 1 Ru", "tmm*": "C to 1 Ru; C to 2 Ru (×3)"}, "along_the_path": {"before": {"eV_against_the_top_on_the_structures_mesh": -0.75, "parting_Ru1–C6_Å": 2.35, "bonded": "Ru to 4 Ru; C to 1 Ru (×3); C to 3 Ru; O to 1 Ru"}, "top": {"eV_against_the_top_on_the_structures_mesh": 0.0, "parting_Ru1–C6_Å": 3.15, "bonded": "Ru to 4 Ru; C to 1 Ru (×3); C to 2 Ru"}, "after": {"eV_against_the_top_on_the_structures_mesh": -0.15, "parting_Ru1–C6_Å": 3.5, "bonded": "Ru to 4 Ru; C to 2 Ru (×2); C to 1 Ru (×2)"}}, "at_the_top": {"bonds_to_the_slab_Å": {"Ru1–Ru(s)": [2.53, 2.66, 2.67, 2.69], "C2–Ru(s)": [2.23], "C5–Ru(s)": [2.14], "C6–Ru(s)": [2.3], "C9–Ru(s)": [2.24, 2.4]}, "own_bonds_Å": {"C2–C5": 1.44, "C5–C6": 1.47, "C5–C9": 1.47, "Ru1–C12": 1.89, "C12–O13": 1.16, "Ru1–C14": 1.9, "C14–O15": 1.16}, "bader_charge_e": -0.69, "bader_charges_e": {"Ru1": 0.35, "C2": -0.18, "C5": -0.08, "C6": -0.19, "C9": -0.25, "C12": 0.84, "O13": -1.12, "C14": 0.84, "O15": -1.13}, "work_function_eV": {"clean": 5.2, "with_it": 4.99}, "d_band_centre_of_the_bonded_atoms_when_clean_eV": -1.38, "largest_move_of_a_slab_atom_Å": 0.13, "wavenumbers_cm-1": "112i 12 31 47 73 83 107 138 152 155 278 300 319 332 357 389 393 423 434 448 462 483 564 635 706 808 858 895 957 970 984 1018 1260 1294 1340 1390 1403 1892 1930 2634 2900 2928 2932 3029 3086", "structure_Å": "Ru1 0.00 0.00 1.69; C2 -1.47 5.12 2.08; H3 -1.98 6.09 2.26; H4 -0.48 5.05 2.53; C5 -2.30 3.95 2.02; C6 -1.71 2.61 2.12; H7 -0.74 2.58 2.63; H8 -2.42 1.85 2.48; C9 -3.72 4.05 1.65; H10 -4.14 5.09 1.80; H11 -4.42 3.37 2.16; C12 -0.66 -1.38 2.80; O13 -0.97 -2.27 3.48; C14 1.63 0.30 2.62; O15 2.63 0.40 3.20; Ru(s) 1.09 1.49 -0.26; Ru(s) 1.05 -1.24 -0.24; Ru(s) -1.57 1.48 0.12; Ru(s) -1.62 -1.31 0.04; Ru(s) -1.47 4.18 0.06; Ru(s) -3.83 2.87 -0.26; Ru(s) -3.82 5.50 -0.27"}}, "run_times": ["a search for a fragment's poses with the learned potential PET-MAD (71 atoms): 1,087 s on 16 vCPUs (Intel Xeon).", "a search for a step's saddles with the learned potential PET-MAD (71 atoms): 2,027 s on 16 vCPUs (Intel Xeon).", "rev-vdW-DF2 search for a saddle and its ends in our DFT code, with the learned potential PET-MAD choosing the steps, 2 runs (71 atoms): 375 to 1,850 s each on 16 vCPUs (AMD EPYC, Intel Xeon).", "rev-vdW-DF2 relaxation of a slab in our DFT code (56 atoms): 27 s on 16 vCPUs (AMD EPYC).", "rev-vdW-DF2 single point on a slab in our DFT code, with a search for lower electronic states, 3 runs (56 to 71 atoms): 19 to 755 s each on 16 vCPUs (AMD EPYC, Intel Xeon).", "r²SCAN+rVV10 single point on a slab in our DFT code, with a search for lower electronic states, 2 runs (56 to 71 atoms): 134 to 136 s each on 16 vCPUs (AMD EPYC).", "optB88-vdW single point on a slab in our DFT code, with a search for lower electronic states, 2 runs (56 to 71 atoms): 45 to 65 s each on 16 vCPUs (AMD EPYC).", "RPBE single point on a slab in our DFT code, with a search for lower electronic states, 2 runs (56 to 71 atoms): 54 to 65 s each on 16 vCPUs (AMD EPYC, Intel Xeon).", "searches for saddles and their ends with a learned potential, and not DFT (71 atoms): 33 s on one shared H100.", "rev-vdW-DF2 force constants of an adsorbate by finite differences in our DFT code, 3 runs (71 atoms): 320 to 474 s each on 16 vCPUs (AMD EPYC)."]}